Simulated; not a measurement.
{"series": "Exchange of MeCp in M(MeCp)(chd) with H2, in the gas", "what_changes": "the central atom, M", "about": "These values are gathered from the members' own records, and the series may have further members that aren't given here. A pair of members is compared in the methods that have both. The methods disagree on it if two put it in opposite orders, each by more than any stated margin, and it's otherwise too close to tell if one is within that margin. Signs are counted likewise. A percentage is null where the mean size is within the margin. Agreement between methods doesn't show that they're right.", "quantities": [{"quantity": "the reaction's enthalpy at 298 K, in kJ/mol", "methods_and_checks": ["Single points, in Gaussian bases, on PBE0-D3(BJ) structures, with shared vibrational and spin–orbit terms. CCSD(T) is in a triple-zeta basis, with MP2's correction to quadruple zeta. A member may never have been made. The check that follows covers only the members that are marked as within it. On 30 measured exchange enthalpies (nearly all the mean, per ligand, of replacing all of a centre's halides, methyls or hydrides with HF or water), ωB97M-V is off by a mean of 5 kJ/mol (11%), and passes the marks that were set beforehand."], "members": [{"member": "Co(MeCp)(chd)", "note": "ωB97M-V's reaction energy is 91 kJ/mol below CCSD(T)'s 272 (both electronic), so the main value is unsure. CCSD(T) is unsure for Co(MeCp)(chd), whose T1 diagnostic is 0.041. Its own record has more doubts.", "ωB97M-V": 184.7, "PBE0-D3(BJ)": 182.8, "r²SCAN-D4": 239.4, "ωB97M(2)": 401.0, "CCSD(T)": 275.8}, {"member": "Rh(MeCp)(chd)", "ωB97M-V": 233.4, "PBE0-D3(BJ)": 235.7, "r²SCAN-D4": 240.6, "ωB97M(2)": 273.7, "CCSD(T)": 256.9}, {"member": "Ir(MeCp)(chd)", "ωB97M-V": 252.6, "PBE0-D3(BJ)": 244.8, "r²SCAN-D4": 236.0, "ωB97M(2)": 277.5, "CCSD(T)": 251.6}], "agreement": {"margin": 4.0, "all methods": {"on_each_member's_sign": {"agree": 3, "disagree": 0}, "on_each_pair's_order": {"agree": 0, "disagree": 3}}, "PBE0-D3(BJ) against ωB97M-V": {"on_each_member's_sign": {"agree": 3, "disagree": 0}, "on_each_pair's_order": {"agree": 3, "disagree": 0}, "mean_difference": -2.47, "mean_absolute_difference_as_percent_of_the_mean_size": 1.8, "mean_absolute_difference_in_changes_between_members_as_percent_of_their_mean_size": 14.9}, "r²SCAN-D4 against ωB97M-V": {"on_each_member's_sign": {"agree": 3, "disagree": 0}, "on_each_pair's_order": {"agree": 0, "disagree": 1, "too_close_to_tell": 2}, "mean_difference": 15.1, "mean_absolute_difference_as_percent_of_the_mean_size": 11.7, "mean_absolute_difference_in_changes_between_members_as_percent_of_their_mean_size": 105.0}, "ωB97M(2) against ωB97M-V": {"on_each_member's_sign": {"agree": 3, "disagree": 0}, "on_each_pair's_order": {"agree": 0, "disagree": 2, "too_close_to_tell": 1}, "mean_difference": 93.8, "mean_absolute_difference_as_percent_of_the_mean_size": 42.0, "mean_absolute_difference_in_changes_between_members_as_percent_of_their_mean_size": 281.9}, "CCSD(T) against ωB97M-V": {"on_each_member's_sign": {"agree": 3, "disagree": 0}, "on_each_pair's_order": {"agree": 0, "disagree": 3}, "mean_difference": 37.9, "mean_absolute_difference_as_percent_of_the_mean_size": 17.2, "mean_absolute_difference_in_changes_between_members_as_percent_of_their_mean_size": 135.6}}}, {"quantity": "the saddle point's enthalpy over the separate reactants at 298 K, in kJ/mol", "methods_and_checks": ["Single points, in Gaussian bases, on PBE0-D3(BJ) structures, with shared vibrational and spin–orbit terms. CCSD(T) is in a triple-zeta basis, with MP2's correction to quadruple zeta. A member may never have been made. The check that follows covers only the members that are marked as within it. A check on 9 measured activation energies (of β-hydride elimination from alkyls of B, Al and Ga, and of the decay of SiH4, Si2H6 and GeH4) missed its marks, as only 5 gave a saddle in PBE0. With ωB97M-V added for such saddles, 9 of the same cases give one, and ωB97M-V is off by a mean of 10 kJ/mol (6.3%), and most on Si2H6, whose saddle lies under its products. Its changes between like molecules are 83% off, and too few are clear for a verdict. Any complex of the two reactants isn't calculated here. Where a Lewis acid meets a base such as NH3 or H2O, the barrier from their complex can be higher by 100 kJ/mol or more."], "members": [{"member": "Co(MeCp)(chd)", "note": "The saddle is a singlet, and leads to products of that spin or to their complex. Reaching the triplet product needs a change of spin, and a saddle in that spin may lie lower. Oxidative addition followed by reductive elimination, a common path on a centre with d electrons to spare, wasn't searched. ωB97M-V's reaction energy is 91 kJ/mol below CCSD(T)'s 272 (both electronic), so the main value is unsure. CCSD(T) is unsure for Co(MeCp)(chd), whose T1 diagnostic is 0.041. CCSD(T) is unsure for the saddle, whose T1 diagnostic is 0.043. Its own record has more doubts.", "ωB97M-V": 207.5, "PBE0-D3(BJ)": 192.5, "r²SCAN-D4": 182.6, "ωB97M(2)": 207.1, "CCSD(T)": 202.9}, {"member": "Rh(MeCp)(chd)", "note": "In enthalpy the saddle lies below the separate products, so parting those takes more than this barrier. Oxidative addition followed by reductive elimination, a common path on a centre with d electrons to spare, wasn't searched.", "ωB97M-V": 179.1, "PBE0-D3(BJ)": 158.0, "r²SCAN-D4": 150.6, "ωB97M(2)": 190.2, "CCSD(T)": 182.6}, {"member": "Ir(MeCp)(chd)", "note": "In enthalpy the saddle lies below the separate products, so parting those takes more than this barrier. Oxidative addition followed by reductive elimination, a common path on a centre with d electrons to spare, wasn't searched.", "ωB97M-V": 158.0, "PBE0-D3(BJ)": 143.5, "r²SCAN-D4": 132.3, "ωB97M(2)": 160.7, "CCSD(T)": 154.0}], "agreement": {"margin": 4.0, "all methods": {"on_each_member's_sign": {"agree": 3, "disagree": 0}, "on_each_pair's_order": {"agree": 3, "disagree": 0}}, "PBE0-D3(BJ) against ωB97M-V": {"on_each_member's_sign": {"agree": 3, "disagree": 0}, "on_each_pair's_order": {"agree": 3, "disagree": 0}, "mean_difference": -16.9, "mean_absolute_difference_as_percent_of_the_mean_size": 9.3, "mean_absolute_difference_in_changes_between_members_as_percent_of_their_mean_size": 13.3}, "r²SCAN-D4 against ωB97M-V": {"on_each_member's_sign": {"agree": 3, "disagree": 0}, "on_each_pair's_order": {"agree": 3, "disagree": 0}, "mean_difference": -26.4, "mean_absolute_difference_as_percent_of_the_mean_size": 14.5, "mean_absolute_difference_in_changes_between_members_as_percent_of_their_mean_size": 7.3}, "ωB97M(2) against ωB97M-V": {"on_each_member's_sign": {"agree": 3, "disagree": 0}, "on_each_pair's_order": {"agree": 3, "disagree": 0}, "mean_difference": 4.47, "mean_absolute_difference_as_percent_of_the_mean_size": 2.6, "mean_absolute_difference_in_changes_between_members_as_percent_of_their_mean_size": 23.2}, "CCSD(T) against ωB97M-V": {"on_each_member's_sign": {"agree": 3, "disagree": 0}, "on_each_pair's_order": {"agree": 3, "disagree": 0}, "mean_difference": -1.7, "mean_absolute_difference_as_percent_of_the_mean_size": 2.2, "mean_absolute_difference_in_changes_between_members_as_percent_of_their_mean_size": 16.4}}}]}